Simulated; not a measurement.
{"formula": "LaInO", "space_group": "P4/nmm", "property": "phonon spectrum", "method": {"name": "harmonic phonons by finite displacements in r²SCAN", "program": "Our DFT code for the forces and phonopy 4.13 for the interpolation, with our own scripts for the force constants and sums", "known_error": "In our tests of r²SCAN, 11 of 136 crystals with a measured structure had an imaginary mode, and in 7 crystals whose lowest mode was at 20i to 73i cm⁻¹, VASP's lay within 9 cm⁻¹ of it."}, "notes": ["The electrons are smeared by 0.15 eV, which weakens any anomaly that comes from the Fermi surface.", "The zone's boundary is listed only where a wave doubles the cell.", "The k-points can move a metal's low modes far: in our tests a denser mesh raised one by half in one metal, and made a large imaginary one real in another.", "A negative frequency is an imaginary one.", "Wavevectors q are in the reciprocal axes of the conventional cell."], "caution": "Some of these results are doubtful; see the notes after them.", "structure": {"origin_choice": 2, "cell": {"a": 4.089, "c": 8.576}, "sites": [["La", "2c", 0.25, 0.25, 0.1398], ["In", "2c", 0.25, 0.25, 0.5757], ["O", "2a", 0.75, 0.25, 0]], "relaxed_in": "r²SCAN", "starting_structure": "a calculated one from the Alexandria database"}, "values": {"has_imaginary_modes": null, "highest_frequency_cm-1": 511, "optical_frequencies_at_gamma_cm-1": [43, 43, 69, 69, 85, 87, 124, 124, 192, 291, 318, 318, 390, 424, 424], "frequencies_at_zone_boundary_cm-1": {"Z": [12, 12, 33, 33, 62, 66, 74, 74, 86, 124, 124, 189, 290, 318, 318, 369, 426, 426], "M": [17, 17, 71, 71, 83, 83, 114, 114, 132, 132, 204, 204, 267, 267, 297, 297, 510, 510], "A": [18, 18, 62, 62, 82, 82, 115, 115, 126, 126, 204, 204, 267, 267, 297, 297, 511, 511], "R": [45, 45, 57, 57, 74, 74, 98, 98, 99, 99, 180, 180, 302, 302, 372, 372, 449, 449], "X": [46, 46, 57, 57, 69, 69, 95, 95, 100, 100, 185, 185, 304, 304, 372, 372, 449, 449]}, "dispersion_cm-1": {"(ζ, 0, 0)": {"ζ = 0": [0, 0, 0, 43, 43, 69, 69, 85, 87, 124, 124, 192, 291, 318, 318, 390, 424, 424], "ζ = 1/8*": [15, 23, 28, 51, 55, 66, 68, 86, 87, 122, 135, 189, 290, 323, 336, 372, 420, 439], "ζ = 1/4*": [32, 33, 37, 60, 66, 71, 80, 84, 91, 117, 156, 185, 290, 335, 344, 376, 408, 456], "ζ = 3/8*": [37, 48, 50, 56, 63, 79, 88, 94, 94, 109, 175, 185, 294, 321, 353, 391, 418, 462], "ζ = 1/2": [46, 46, 57, 57, 69, 69, 95, 95, 100, 100, 185, 185, 304, 304, 372, 372, 449, 449]}, "(ζ, ζ, 0)": {"ζ = 0": [0, 0, 0, 43, 43, 69, 69, 85, 87, 124, 124, 192, 291, 318, 318, 390, 424, 424], "ζ = 1/8*": [18, 21, 37, 52, 62, 69, 72, 85, 87, 127, 138, 187, 287, 315, 360, 361, 410, 451], "ζ = 1/4": [-5, 47, 48, 50, 72, 81, 85, 87, 107, 133, 168, 189, 278, 308, 321, 371, 439, 482], "ζ = 7/24*": [-8, 45, 53, 57, 74, 85, 87, 90, 114, 134, 178, 193, 275, 306, 308, 355, 461, 490], "ζ = 3/8*": [8, 32, 62, 70, 79, 84, 96, 105, 125, 135, 194, 200, 270, 284, 300, 322, 493, 503], "ζ = 1/2": [17, 17, 71, 71, 83, 83, 114, 114, 132, 132, 204, 204, 267, 267, 297, 297, 510, 510]}, "(0, 0, ζ)": {"ζ = 0": [0, 0, 0, 43, 43, 69, 69, 85, 87, 124, 124, 192, 291, 318, 318, 390, 424, 424], "ζ = 1/8*": [4, 4, 18, 42, 42, 70, 70, 84, 87, 124, 124, 191, 291, 318, 318, 387, 425, 425], "ζ = 1/4*": [7, 7, 35, 38, 38, 72, 72, 80, 87, 124, 124, 190, 290, 318, 318, 380, 425, 425], "ζ = 3/8*": [10, 10, 34, 34, 51, 74, 74, 74, 87, 124, 124, 189, 290, 318, 318, 372, 426, 426], "ζ = 1/2": [12, 12, 33, 33, 62, 66, 74, 74, 86, 124, 124, 189, 290, 318, 318, 369, 426, 426]}}, "density_of_states": {"bin_width_cm-1": 40, "percent_of_modes": [9, 24, 18, 6, 9, 1, 2, 10, 6, 4, 3, 5, 3], "percent_imaginary": 0.2}, "mean_frequency_cm-1": null, "zero_point_energy_meV_per_atom": null, "vibrational_entropy_J_per_K_mol_atoms": null, "isochoric_heat_capacity_J_per_K_mol_atoms": null}, "ground_state": {"method": "r²SCAN", "program": "our DFT code", "energy_above_hull_meV_per_atom": 29, "magnetic_order": "none"}, "notes_on_the_results": {"notes": ["Those differ slightly, which adds to the error of any difference between the runs, and can by itself fail a check.", "The force constants are from frozen waves at 8 distinct wavevectors, on a superlattice that is at least 11 Å across. The softest waves were calculated again with more k-points. One more wave was calculated, where the interpolation was imaginary.", "It isn't settled whether any mode is imaginary. The lowest calculated mode is 9i cm⁻¹ at q = (1/3, 1/3, 0). That mode's stiffness is within the calculation's noise of zero. It has 100% of its kinetic energy on In, and moves the atoms mostly perpendicular to c. In moves furthest.", "The sums over the modes don't count as values, since they need every mode to be real, which is in doubt. With every imaginary mode, which is 0.2% of all, taken as a real one of the same size, the sums over the zone give a mean frequency of 182 cm⁻¹, a zero-point energy of 33.9 meV per atom, and at 298 K an entropy of 38.4 and a heat capacity of 22.7 J/(K·mol of atoms). The lowest gap in the spectrum runs from 204 to 267 cm⁻¹.", "The dispersion's lines are in the reciprocal axes of the conventional cell, and run from Γ up to the wave that doubles the primitive cell. A point with * is interpolated, which is least sure for the lowest branches, and can make a real mode imaginary. Here the interpolation may well make the lowest modes too soft."]}, "run_times": {"this_property": ["Our DFT code, r²SCAN single point, 23 runs: from 16 s (6 atoms, 576 k-points) to 6.0 min (18 atoms, 192 k-points) on 4 vCPUs, summing to 44 min.", "Our DFT code, r²SCAN single point, 8 runs: from 19 s (6 atoms, 576 k-points) to 4.5 min (24 atoms, 384 k-points) on 16 vCPUs, summing to 13 min.", "Our DFT code, r²SCAN single point, 6 runs (24 atoms): from 4 s (144 k-points) to 8 s (384 k-points) on one H100 GPU, summing to 31 s.", "Our DFT code, r²SCAN single point, 6 runs (12 atoms, 768 k-points): 3.1 to 5.9 min each on 4 vCPUs, summing to 28 min.", "phonopy, phonon spectrum and thermal properties from given force constants (6 atoms): 2 s on 4 vCPUs (AMD EPYC).", "phonopy, phonon density of states from given force constants (6 atoms): 2 s on 4 vCPUs (AMD EPYC).", "phonopy, phonon dispersion from given force constants (6 atoms): 2 s on 4 vCPUs (AMD EPYC).", "Together these used 8.2 vCPU-hours and 31 s of an H100."]}}